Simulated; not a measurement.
{"material": "amorphous Al₄₉Zn₄₀Si₁₁ oxide", "family": "silicate glasses and oxynitrides", "design": {"base": "Al", "second": "Zn", "second_percent": 40, "third": "Si", "third_percent": 11, "fourth": null, "fourth_percent": 0, "nitrogen": 0}, "nominal_atomic_percent": {"Al": 20.81, "O": 57.54, "Si": 4.67, "Zn": 16.99}, "method": "One cell of this glass, which learned potentials quenched from the melt and DFT then relaxed. One cell's values scatter about the glass's. Springs kept the hot anions from pairing. So fast a quench leaves more disorder than a real glass has, and the composition may really crystallise or unmix. VASP then calculated the cells in r²SCAN+rVV10 at one k-point, without spin. A cell counts as relaxed if no force is over 0.15 eV/Å. A learned potential proposes how the ions follow a strain or a field, and directions in which it slides are pinned. That can leave one cell's modulus a fifth too high. The moduli are Voigt's averages, an upper bound. Neighbours are counted within 1.32 times the cation's usual distance to its three nearest anions, and their means are over the cations. The mean bond length averages each kind of bond's median. The formation energy is from the elements' crystals and molecules, whose runs had their own cutoff and k-meshes, with no correction. The electrons' responses are plain r²SCAN's. The spectrum is of independent electrons on a finer mesh, with the empty bands raised by HSE06's shift. Tauc's line is fitted where α is 30,000 to 200,000 per cm, and no gap is given where it ends well below the cells' lowest transitions. The index is at 633 nm, from ε∞ in a finite field, with that spectrum's dispersion.", "check_against_measurements": {"summary": "Against measurements on dense films and bulk glasses of oxides and oxynitrides, this method's mean error, and its root-mean-square error in a change, were: density 1% low and 5% (45 cases); Young's modulus 18% low and 21% (29 cases); index 1% high and 3% (34 cases); dielectric constant κ 3% low and 37% (76 cases); Tauc gap 13% low and 23% (31 cases, and 1 with no value). Over amorphous materials of all sorts, they were 1% high and 2% for 50 bond lengths, and 1% high and 13% for 53 coordination numbers. No formation energy or thermal conductivity was compared.", "properties": {"density": {"bar": "met", "least_change_taken_as_resolved": "12%"}, "Young's modulus": {"bar": "missed, with an error in a change of 21% (23% among films), against a bar of 11% and 64% for predicting no change", "least_change_taken_as_resolved": "26%"}, "refractive index": {"bar": "missed, with an error in a change of 4.1% among films, against a bar of 3.5% and 19% for predicting no change", "least_change_taken_as_resolved": "7%"}, "dielectric constant κ": {"bar": "missed, with an error in a change of 37% (45% among films), against a bar of 15% and 90% for predicting no change", "least_change_taken_as_resolved": "57%"}, "Tauc gap": {"bar": "missed, with an error in a change of 23%, against a bar of 9% and 39% for predicting no change", "least_change_taken_as_resolved": "26%"}, "mean bond length": {"bar": "missed, with an error in a change of 2.7% among films, against a bar of 2% and 22% for predicting no change", "least_change_taken_as_resolved": "4%"}, "mean coordination number": {"bar": "missed, with an error in a change of 13% (15% among films), against a bar of 10% and 69% for predicting no change", "least_change_taken_as_resolved": "17%"}}}, "atoms_in_the_cell": {"Al": 20, "O": 56, "Si": 5, "Zn": 16}, "density_g_per_cm3": 3.849, "youngs_modulus_gpa": 114.148, "mean_coordination": 4.244, "mean_bond_length_angstrom": 1.848, "formation_energy_ev_per_atom": -2.635, "static_dielectric_constant": 9.019, "refractive_index": 1.734, "bulk_modulus_gpa": 106.352, "shear_modulus_gpa": 43.202, "electronic_dielectric_constant": 2.948, "hse06_gap_between_levels_at_gamma_ev": 4.153, "failures": [], "structure_from_the_learned_potential": {"cubic_cell_side_angstrom": 10.396, "positions_angstrom": {"Al": [[8.983, 1.272, 5.31], [2.519, 4.128, 9.037], [5.889, 2.531, 1.124], [10.153, 5.108, 8.42], [7.692, 8.677, 9.378], [7.553, 9.283, 3.993], [10.362, 9.998, 3.128], [2.466, 9.577, 0.737], [5.572, 9.988, 1.502], [8.953, 2.171, 1.617], [3.938, 1.329, 3.491], [1.167, 2.388, 4.358], [3.577, 5.883, 4.108], [8.777, 6.814, 3.938], [2.992, 8.806, 8.192], [9.666, 4.917, 1.016], [6.115, 5.694, 2.277], [5.391, 3.121, 8.257], [0.515, 7.949, 6.143], [3.767, 4.857, 1.416]], "O": [[3.421, 0.087, 7.913], [9.807, 0.602, 1.711], [9.051, 8.787, 3.157], [10.274, 3.252, 1.13], [0.961, 9.215, 4.617], [0.628, 0.478, 8.752], [9.326, 8.404, 10.267], [5.488, 3.83, 6.528], [0.104, 5.682, 10.08], [7.065, 6.982, 9.73], [7.646, 7.893, 5.116], [7.633, 0.37, 4.836], [8.148, 5.243, 4.604], [2.417, 2.201, 3.127], [5.305, 5.858, 3.906], [9.906, 9.057, 7.037], [6.148, 1.561, 7.609], [4.803, 6.289, 1.192], [4.674, 1.72, 5.033], [1.968, 8.644, 9.717], [2.211, 8.106, 6.767], [3.082, 5.683, 8.598], [0.085, 3.831, 4.249], [7.271, 8.728, 7.695], [5.354, 4.014, 1.902], [5.945, 4.66, 9.1], [3.095, 7.598, 3.939], [7.497, 1.932, 0.694], [2.813, 3.876, 0.349], [6.185, 9.224, 2.937], [9.625, 1.289, 6.888], [2.677, 5.197, 2.768], [8.272, 2.878, 5.437], [8.555, 0.005, 8.981], [5.236, 2.172, 9.914], [1.934, 2.276, 5.88], [4.495, 8.025, 8.606], [3.446, 10.059, 3.817], [2.355, 0.894, 0.455], [7.433, 6.796, 2.591], [8.433, 4.963, 8.364], [10.367, 6.832, 4.843], [8.276, 3.158, 2.897], [2.911, 5.122, 5.5], [6.548, 9.6, 0.073], [3.559, 2.987, 8.159], [5.455, 9.054, 5.826], [6.034, 6.586, 6.696], [4.096, 9.148, 1.113], [9.841, 6.018, 2.4], [0.342, 6.527, 7.539], [7.912, 4.886, 0.588], [5.112, 1.235, 2.113], [1.49, 9.224, 2.248], [10.293, 1.137, 4.143], [0.915, 3.775, 8.356]], "Si": [[2.265, 8.974, 3.721], [8.825, 3.826, 4.243], [6.616, 8.063, 6.438], [9.745, 0.008, 7.846], [7.373, 5.376, 9.51]], "Zn": [[6.865, 0.962, 9.364], [3.512, 1.31, 9.371], [3.587, 3.285, 6.046], [4.791, 0.325, 6.625], [2.248, 6.139, 6.949], [6.365, 5.174, 5.482], [6.436, 2.202, 5.72], [4.85, 8.526, 4.095], [1.085, 2.016, 7.537], [8.705, 7.557, 1.421], [10.09, 10.316, 10.385], [0.923, 5.576, 3.638], [1.695, 2.512, 1.272], [0.495, 7.464, 9.389], [4.881, 6.172, 8.164], [4.984, 7.752, 10.381]]}}, "structure_relaxed_by_dft": {"cubic_cell_side_angstrom": 10.419, "positions_angstrom": {"Al": [[9.019, 1.269, 5.317], [2.526, 4.14, 9.061], [5.897, 2.533, 1.127], [10.185, 5.121, 8.439], [7.705, 8.696, 9.398], [7.579, 9.298, 3.99], [10.381, 10.016, 3.137], [2.475, 9.603, 0.747], [5.589, 10.009, 1.504], [8.968, 2.172, 1.621], [3.952, 1.333, 3.502], [1.179, 2.397, 4.368], [3.58, 5.906, 4.118], [8.802, 6.829, 3.942], [2.994, 8.833, 8.212], [9.694, 4.925, 1.019], [6.113, 5.717, 2.293], [5.4, 3.135, 8.276], [0.509, 7.969, 6.164], [3.775, 4.868, 1.421]], "O": [[3.419, 0.094, 7.936], [9.818, 0.599, 1.724], [9.075, 8.79, 3.159], [10.293, 3.253, 1.132], [0.952, 9.23, 4.63], [0.616, 0.479, 8.783], [9.34, 8.419, 10.284], [5.495, 3.844, 6.546], [0.109, 5.694, 10.103], [7.083, 6.995, 9.743], [7.66, 7.914, 5.122], [7.671, 0.36, 4.841], [8.169, 5.254, 4.613], [2.436, 2.216, 3.14], [5.308, 5.864, 3.917], [9.928, 9.084, 7.053], [6.157, 1.573, 7.624], [4.808, 6.306, 1.196], [4.703, 1.723, 5.04], [1.979, 8.669, 9.747], [2.207, 8.129, 6.79], [3.092, 5.695, 8.616], [0.087, 3.835, 4.262], [7.294, 8.743, 7.711], [5.369, 4.027, 1.899], [5.97, 4.67, 9.111], [3.104, 7.623, 3.951], [7.505, 1.923, 0.708], [2.816, 3.889, 0.352], [6.207, 9.251, 2.941], [9.649, 1.295, 6.901], [2.683, 5.222, 2.773], [8.296, 2.873, 5.441], [8.566, 0.003, 9.002], [5.247, 2.186, 9.933], [1.945, 2.282, 5.893], [4.498, 8.048, 8.621], [3.447, 10.091, 3.836], [2.357, 0.897, 0.461], [7.45, 6.797, 2.601], [8.463, 4.979, 8.376], [10.386, 6.851, 4.86], [8.298, 3.165, 2.903], [2.912, 5.137, 5.508], [6.559, 9.608, 0.075], [3.566, 2.999, 8.184], [5.467, 9.079, 5.845], [6.05, 6.606, 6.705], [4.106, 9.175, 1.124], [9.857, 6.022, 2.409], [0.348, 6.546, 7.56], [7.949, 4.898, 0.574], [5.118, 1.234, 2.115], [1.495, 9.263, 2.259], [10.333, 1.138, 4.152], [0.924, 3.782, 8.376]], "Si": [[2.265, 8.999, 3.738], [8.847, 3.835, 4.251], [6.635, 8.086, 6.448], [9.759, 0.013, 7.865], [7.398, 5.387, 9.524]], "Zn": [[6.883, 0.97, 9.38], [3.524, 1.315, 9.403], [3.598, 3.301, 6.061], [4.806, 0.327, 6.654], [2.256, 6.155, 6.966], [6.382, 5.186, 5.494], [6.46, 2.215, 5.729], [4.863, 8.565, 4.108], [1.114, 2.007, 7.564], [8.7, 7.561, 1.406], [10.102, 10.329, 0.0], [0.926, 5.6, 3.653], [1.693, 2.516, 1.28], [0.511, 7.48, 9.421], [4.893, 6.191, 8.174], [4.987, 7.769, 10.403]]}}, "run_times": ["melt and quench on the learned potential PET-MAD-S 1.6 (with VASP's single points, to correct its pressure), 6 runs (97 to 103 atoms): 1,579 to 5,107 s each on 16 vCPUs (AMD EPYC, Intel Xeon).", "r²SCAN+rVV10 relaxation in VASP, 6 runs (97 to 103 atoms): 824 to 1,642 s each on 16 vCPUs (AMD EPYC).", "r²SCAN response to a field in VASP, 4 runs (97 to 101 atoms): 659 to 2,387 s each on 16 vCPUs (AMD EPYC, Intel Xeon).", "r²SCAN+rVV10 force constants in VASP, 4 runs (97 to 101 atoms): 843 to 1,770 s each on 16 vCPUs (AMD EPYC, Intel Xeon).", "r²SCAN+rVV10 elastic constants in VASP, 6 runs (97 to 103 atoms): 1,643 to 2,193 s each on 16 vCPUs (AMD EPYC, Intel Xeon).", "HSE06 levels in VASP, 4 runs (97 to 101 atoms): 109 to 265 s each on 16 vCPUs (AMD EPYC, Intel Xeon).", "r²SCAN optical spectrum in VASP, 4 runs (97 to 101 atoms): 1,054 to 1,271 s each on 16 vCPUs (AMD EPYC)."]}